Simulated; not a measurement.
{"formula": "CaPd2Al", "space_group": "P6_3/mmc", "property": "optical response and colour of a metal", "method": {"name": "r²SCAN", "program": "dft", "known_error": "In our tests on 21 metals, its reflectance near 633 nm missed the measured one by 4 percentage points in the median, but by 19 to 28 in copper, TiN and AuAl₂, and in an earlier test by 38 in VN."}, "notes": ["The spectrum is that of independent particles, without local fields or spin–orbit coupling. The free electrons' damping isn't calculated, but taken as 0.1 eV. The transitions between bands are smeared by 0.1 eV, and their lifetimes, which would smooth peaks and dips, are left out.", "A reflectance is a flat surface's at normal incidence, and the colour is that of its mirror reflection in daylight. They and ε are means over polarisations. The film is free-standing and has that mean ε, and the sunlight is AM1.5G. The sphere is far smaller than the wavelength, and a value for a range is a mean over photon energy.", "The lowest plasmon is taken as the first energy at which ε₁ rises through zero with an ε₂ under 2, or under 5 if that zero is sharp. The strongest peak of energy loss can lie far higher. Over 8 eV ε₁ often grazes zero, so the plasmon can be many eV wide, and another zero could have counted. Its energy hasn't been tested against measurement."], "structure": {"cell": {"a": 4.32, "c": 9.635}, "sites": [["Ca", "2c", "1/3", "2/3", 0.25], ["Pd", "4f", "1/3", "2/3", 0.5657], ["Al", "2a", 0, 0, 0]], "relaxed_in": "r²SCAN", "starting_structure": "a calculated one from the Alexandria database"}, "values": {"unscreened_plasma_energy_of_free_electrons_eV": 6.25, "least_unscreened_plasma_energy_over_polarisations_eV": 5.2, "polarisation_of_plasmon_and_onset": "across c", "lowest_plasmon_eV": 10.66, "interband_onset_eV": null, "reflectance_percent": {"450 nm": 43, "550 nm": 53, "633 nm": 66, "650 nm": 67}, "permittivity_at_633_nm": {"ε1": -5.9, "ε2": 4.1}, "interband_ε2": {"0.5 eV": 85, "0.75 eV": 27, "1 eV": 9.3, "1.25 eV": 4.6, "1.5 eV": 3.4, "2 eV": 3.8, "3 eV": 6.1, "5 eV": 3.3}, "plasmonic_quality_−ε1/ε2_at_633_nm": 1.4, "colour_CIELAB": {"L*": 79, "a*": 9, "b*": 12, "C*": 15}, "sunlight_absorbed_by_an_opaque_piece_percent": 29, "daylight_through_a_10_nm_film_percent": 54, "width_of_hyperbolic_range_eV": 0.0, "absorption_of_a_small_sphere_in_water_um2_per_um3": {"400 to 700 nm": 32, "700 to 1350 nm": 6.9}, "mean_interband_ε2_from_800_to_2500_nm": 19}, "ground_state": {"method": "r²SCAN", "program": "dft", "energy_above_hull_meV_per_atom": 50, "magnetic_order": "none"}, "notes_on_the_results": {"notes": ["The free electrons' plasma energy is 6.25 eV (6.7 across c and 5.2 along c). The plasmon is given for light polarised across c, where the crystal conducts best. That polarisation's ε₁ first rises through zero at 7.19 eV, but with an ε₂ of 2.3 that is too damped to count as a plasmon. With such a loss a zero counts only if its width is under a fifth of its energy, and this one's width is more than that energy. The lowest zero that is sharp, or has little loss, is the plasmon at 10.66 eV.", "Up to 8 eV, the mean ε₂ of the transitions between bands has a local peak of 7.3 at 2.7 eV. For light polarised across c, the ε₂ of the transitions between bands is already over 1 at 0.3 eV, the lowest energy that is looked at, so no onset is given. A clear window, in which it stays under 1 just above the plasmon, is looked for only where the plasmon lies under 5 eV.", "At 633 nm, by axis, ε is −10 + 3.0i across c and 3.0 + 6.3i along c. Depending on the polarisation, it reflects 86% across c and 28% along c, a contrast of 57 points by the unrounded values.", "Between 0.5 and 5 eV, a small sphere of it in water absorbs with its most prominent peak at 4.84 eV, where its cross-section for each volume is 109 μm² per μm³ and ε is −1.9 + 3.5i for the polarisation that absorbs most. The sphere's plasmon needs ε₁ near −3.5 and a small ε₂.", "From 5.76 eV to 7.18 eV, ε₁ is negative for one polarisation and positive for another, and that is the widest of several such stretches. But to count as hyperbolic it has to be larger in size than ε₂ in both, and no such range is 0.05 eV wide. Within that stretch it comes nearest at 6.18 eV, where ε is −1.0 + 2.5i across c and 1.0 + 2.5i along c."]}, "run_times": {"this_property": ["r²SCAN single point with independent-particle optics (8 atoms, 500 k-points, 127 bands, k·p interpolation between the k-points): 86 s on 4 vCPUs (AMD EPYC)."]}}